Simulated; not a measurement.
{"formula": "V3(P2S6)2", "space_group": "C2", "property": "orbital make-up of the electronic states", "method": {"name": "r²SCAN+rVV10, with Löwdin's projections of the states", "program": "our DFT code", "known_error": "In our tests on 61 crystals, our DFT code and VASP agreed within 0.05 eV on a centre and 1 point on a share nine times in ten, but another choice of orbitals often changes a share by 10 to 60% of itself, and typically moves a centre by 0.1 eV, or by 0.3 for an early metal's d and 0.7 for a metal's p."}, "notes": ["Our DFT code projects the states on free atoms' orbitals, made orthogonal by Löwdin's method, and our own script averages over energy, so counts and shares are approximate.", "A shell's centre is the mean energy of the middle 80% of its filled states, over all its element's atoms, and its marks are the means around their 10% and 90% points. Its count includes its share of the bonds, so a formally empty shell has one too.", "Energies are from the Fermi level, and states are counted down to −17 eV. A shell may have gaps between its marks, so its centre is a mean and needn't be a level. Weight in a distant band can pull a mark far out, and the centre too.", "Densities of states are of both spins, and are converged to about 5%, except beside narrow peaks and in dips. Those at the Fermi level are averaged over about 0.1 eV, so beside a steep edge they take in its tail.", "The rest of the states lies in shells that aren't named, such as most elements' outer s, or in no orbital, as between the atoms. Most metals' empty p shells aren't projected on, so their neighbours' counts and shares take in part of that weight.", "The remaining notes are on the crystal's structure and ground state.", "Without a U, r²SCAN+rVV10 can turn an insulating sulfide or selenide with moments into a metal, as r²SCAN did GaV₄S₈ in our tests, though most such metals had no gap in HSE06 either.", "r²SCAN+rVV10 can give a metal moments that are too large, or that the real one lacks, and can choose the wrong order."], "caution": "The crystal's structure or ground state is in some doubt; see the notes after the results.", "structure": {"cell": {"a": 5.885, "b": 10.238, "c": 12.879, "beta": 99.08}, "sites": [["V", "2a", 0, 0, 0], ["V", "2a", 0, 0.3347, 0], ["V", "2b", 0, 0.8404, 0.5], ["P", "4c", 0.0289, 0.6671, 0.0854], ["P", "4c", 0.031, 0.1632, 0.5849], ["S", "4c", 0.1014, 0.9886, 0.3757], ["S", "4c", 0.1201, 0.1675, 0.8767], ["S", "4c", 0.125, 0.4991, 0.8755], ["S", "4c", 0.1258, 0.6774, 0.3761], ["S", "4c", 0.126, 0.8355, 0.8764], ["S", "4c", 0.1521, 0.3197, 0.3761]], "relaxed_in": "r²SCAN+rVV10", "starting_structure": "a calculated one from the Materials Project"}, "values": {"filled_shells": {"V 3d": {"electrons_per_atom": 3.7, "centre_eV": -1.63, "lower_mark_eV": -5.1, "upper_mark_eV": -0.2}, "P 3p": {"electrons_per_atom": 2.9, "centre_eV": null, "lower_mark_eV": null, "upper_mark_eV": -3.2}, "S 3p": {"electrons_per_atom": 4.5, "centre_eV": -3.52, "lower_mark_eV": -6.9, "upper_mark_eV": -1.5}}, "states_at_the_fermi_level_per_eV_per_atom": 0.26, "mean_states_per_eV_per_atom_in_ranges_from_the_fermi_level": {"−1.5 to 0 eV": 0.39, "−0.3 to 0 eV": 0.51, "0 to 0.3 eV": 0.25, "0 to 1.5 eV": 0.14}, "shares_at_the_fermi_level_percent": {"V 3d": 75, "S 3p": 20, "P 3p": 1, "the rest": 3}, "states_at_the_fermi_level_per_eV_per_atom_of_its_element": {"V 3d": 1.23, "P 3p": 0.015, "S 3p": 0.083}}, "ground_state": {"method": "r²SCAN+rVV10", "program": "our DFT code", "energy_above_hull_meV_per_atom": 14, "magnetic_order": "ferrimagnetic", "kind_of_order_is_decided_in_this_method": false}, "notes_on_the_results": {"notes": ["Part of P 3p lies far down, among the s bands, which pull its lower mark down to −14.2 eV, and can pull its centre too, which comes out at −8.08 eV, so neither is given as a value.", "Within 1.5 eV of the Fermi level the density of states, per eV and atom and averaged over about 0.1 eV, is highest (0.75) at −0.30 eV. It stays above half of that from −0.42 to −0.08 eV. Unaveraged, it is under 0.002, as in a gap or a very light band, from about +0.49 to +1.04 eV.", "The remaining notes are on the crystal's structure and ground state.", "The magnetic order is undecided, since the lowest states are too close to rank with confidence."]}, "run_times": {"this_property": ["Our DFT code, r²SCAN+rVV10 single point with density of states (19 atoms, 147 k-points, 1,014-point k-mesh for the density of states, spin-polarised): 5.2 min on 16 vCPUs (AMD EPYC)."]}}